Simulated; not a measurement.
{"title": "The resistivity that dilute La adds to Ir", "method": "Plane-wave PAW DFT in our DFT code, at 570 eV with a Fermi–Dirac smearing of 0.1 eV. In a small cell of 64 sites, r²SCAN relaxed each defect from one or more shaken starts with no symmetry, and the lowest end was searched for lower electronic and magnetic states in each functional but LAK, which is run without spin, and only where r²SCAN finds no moment. A moment that gains under 0.01 eV is dropped. That form, and up to two within 0.2 eV of it, were then relaxed with their symmetry held in a large cell of 216 sites at the crystal's own lattice, which chose between them. The resistivity is that of a lone defect in the infinite metal, to all orders in the large cell's self-consistent potential (on 4×4×4 k-points), and is averaged over its equivalent sites and orientations. One at.% is one defect for each 100 of the crystal's atoms. PBEsol, RPBE and LAK take the same structure, scaled to their own volume of the crystal. It's the cold, dilute limit, with no phonons, clusters or Kondo effect, and with no spin–orbit coupling unless that is named.", "our tests": "In our r²SCAN tests on about ten symmetric defects in six good metals, a denser mesh or a smearing of 0.04 eV changed the resistivity by at most 2%, and a cell of half the size by at most 4% (or 5% for one very weak scatterer). On 28 impurities' places, about twice as many fresh starts of the same kinds found nothing lower by more than about 0.01 eV, but other kinds of start often did. The functionals' spread is no bound on the error. Where H, B, C, N, O, F, P, S, Cl or Ar stands for a host atom, it was also searched from farther off that site. That found a lower form or pair at about one site in five, as their records say. Other guests had that search only in a few roomy hosts. About 600 of the searched sites also had a wider search in VASP, which led to a still lower form or pair at about 4% of them, so some of the rest probably have one too.", "lab check": "This method passed its lab check on elemental metals. The main method differed from the measured residual resistivities of 67 solutes and vacancies, in 12 elemental metals, by 30% on average, where our limit for passing is 35%. The 6 vacancies were off by a factor of 1.6 on average (5 too high), and the 12 solutes in cobalt by a factor of 1.6 on average (11 too low). The worst was a magnetic solute, too low by a factor of 4.9 in r²SCAN, but within a quarter in three other functionals. The main method differed from 6 less certain values, among them Ru's only two, by a factor of 2.3 on average. We found no measurement for Rh, Ir or a compound.", "host": {"formula": "Ir", "structure": "fcc", "space group": "Fm-3m (225)", "a, b and c in r²SCAN, Å": [3.846, 3.846, 3.846]}, "defects": [{"defect": "La on the Ir site", "the added resistivity in the dilute limit, in µΩ·cm per at.%, as a mean over directions": {"r²SCAN": 4.55, "PBEsol": 4.52, "RPBE": 4.49, "LAK": 4.7}, "the methods' range, as % of their mean": 5, "that resistivity from the small cell, in r²SCAN": {"relaxed": 4.28, "with the host's atoms left on their sites": 3.96, "relaxed, with spin–orbit coupling": 4.88}, "the relaxed defect, in r²SCAN": {"nearest atoms' distances from it, Å (and those of their sites in the perfect crystal)": ["12 Ir at 2.82 (2.72)"], "largest move of a host atom, Å": 0.1, "swelling of the crystal at a fixed number of sites, Å³, from the stress": 13.3, "Bader charge, e": 1.28}, "search": {"starts": 1}, "doubts": ["Some of these results are doubtful; see the notes after them."], "notes_on_the_results": {"doubts": ["Its r²SCAN energy of formation is about 0.3 eV lower than in the small cell, and so may not have converged."]}}], "series": ["The resistivity of La in place of an atom in conductors for wiring", "The resistivity of foreign atoms on the Ir site of Ir"], "structures, in r²SCAN": {"crystal": {"primitive vectors, Å": [[0.0, 1.9228, 1.9228], [1.9228, 0.0, 1.9228], [1.9228, 1.9228, 0.0]], "atoms, Å": ["Ir 0 0 0"], "supercell, in primitive vectors": [[6, 0, 0], [0, 6, 0], [0, 0, 6]]}, "La on the Ir site": {"place in the crystal, Å": [0.0, 0.0, 0.0], "nearest atoms, from there": ["La 0 0 0", "Ir 1.991 1.991 0", "Ir -1.991 -1.991 0", "Ir 1.991 0 1.991", "Ir 0 -1.991 1.991", "Ir -1.991 0 -1.991", "Ir 0 1.991 -1.991", "Ir 0 1.991 1.991", "Ir -1.991 0 1.991", "Ir -1.991 1.991 0", "Ir 0 -1.991 -1.991", "Ir 1.991 0 -1.991", "Ir 1.991 -1.991 0", "Ir 0 0 3.832", "Ir 0 3.832 0", "Ir -3.832 0 0", "Ir 3.832 0 0", "Ir 0 -3.832 0", "Ir 0 0 -3.832"]}}, "run_times": ["r²SCAN relaxation of the perfect crystal in our DFT code (1 atoms): 4 s on 8 vCPUs (AMD EPYC).", "r²SCAN relaxations from several starts, without symmetry, in our DFT code (64 atoms): 2,016 s on 16 vCPUs (Intel Xeon Platinum 8259CL).", "r²SCAN search for lower electronic states in our DFT code (64 atoms): 435 s on 16 vCPUs (AMD EPYC).", "PBEsol stresses of the perfect crystal, for its volume, in our DFT code (1 atoms): 7 s on 8 vCPUs (AMD EPYC).", "PBEsol search for lower electronic states in our DFT code (64 atoms): 233 s on 16 vCPUs (Intel Xeon 6975P-C).", "RPBE stresses of the perfect crystal, for its volume, in our DFT code (1 atoms): 7 s on 8 vCPUs (AMD EPYC).", "RPBE search for lower electronic states in our DFT code (64 atoms): 513 s on 16 vCPUs (Intel Xeon Platinum 8259CL).", "r²SCAN relaxation in our DFT code (216 atoms): 351 s on 16 vCPUs (Intel Xeon 6975P-C).", "r²SCAN residual resistivity in our DFT code, 3 runs (64 to 216 atoms): 100 to 510 s each on 16 vCPUs (AMD EPYC 9R45, Intel Xeon 6975P-C, Intel Xeon Platinum 8488C).", "PBEsol residual resistivity in our DFT code (216 atoms): 455 s on 16 vCPUs (AMD EPYC).", "RPBE residual resistivity in our DFT code (216 atoms): 606 s on 16 vCPUs (Intel Xeon 6975P-C).", "LAK stresses of the perfect crystal, for its volume, in our DFT code (1 atoms): 8 s on 8 vCPUs (AMD EPYC).", "LAK residual resistivity in our DFT code (216 atoms): 544 s on 16 vCPUs (AMD EPYC).", "r²SCAN+SOC residual resistivity in our DFT code (64 atoms): 603 s on 16 vCPUs (Intel Xeon 6975P-C).", "r²SCAN single point on the perfect supercell in our DFT code, 2 runs (64 to 216 atoms): 8 to 52 s each on 16 vCPUs (AMD EPYC).", "PBEsol single point on the perfect supercell in our DFT code (216 atoms): 41 s on 16 vCPUs (AMD EPYC).", "RPBE single point on the perfect supercell in our DFT code (216 atoms): 55 s on 16 vCPUs (AMD EPYC).", "r²SCAN stresses of the perfect crystal, for its volume, in our DFT code (1 atoms): 6 s on 8 vCPUs (AMD EPYC)."]}